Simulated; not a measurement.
{"material": "amorphous In₇₇Hf₂₃ oxide", "family": "amorphous oxide semiconductors", "design": {"base": "In", "second": "Hf", "second_percent": 23, "third": null, "third_percent": 0, "fourth": null, "fourth_percent": 0}, "nominal_atomic_percent": {"Hf": 8.8, "In": 29.45, "O": 61.76}, "method": "One cell of this glass, which learned potentials quenched from the melt and DFT then relaxed. One cell's values scatter about the glass's. Springs kept the hot anions from pairing. So fast a quench leaves more disorder than a real glass has, and the composition may really crystallise or unmix. VASP then calculated the cells in r²SCAN+rVV10 at one k-point, without spin. A cell counts as relaxed if no force is over 0.15 eV/Å. A learned potential proposes how the ions follow a strain or a field, and directions in which it slides are pinned. That can leave one cell's modulus a fifth too high. The moduli are Voigt's averages, an upper bound. Neighbours are counted within 1.32 times the cation's usual distance to its three nearest anions, and their means are over the cations. The mean bond length averages each kind of bond's median. The formation energy is from the elements' crystals and molecules, whose runs had their own cutoff and k-meshes, with no correction. The electrons' responses are plain r²SCAN's. ε∞ is from our DFT code, by perturbation theory on a 3×3×3 mesh, with the cells as VASP had relaxed them. The ions' part of κ is VASP's, with Born charges from a finite field at one k-point. The spectrum is VASP's, of independent electrons on a 3×3×3 mesh, with the empty bands raised by HSE06's shift. Tauc's line is fitted where α is 30,000 to 200,000 per cm, and no gap is given where it ends well below the cells' lowest transitions. The index is at 633 nm, from our DFT code's ε∞, with that spectrum's dispersion.", "check_against_measurements": {"summary": "Against measurements on dense films and bulk glasses of oxides and oxynitrides, this method's mean error, and its root-mean-square error in a change, were: density 1% low and 5% (45 cases); Young's modulus 18% low and 21% (29 cases); index 1% high and 3% (34 cases); dielectric constant κ 3% low and 37% (76 cases); Tauc gap 13% low and 23% (31 cases, and 1 with no value). Over amorphous materials of all sorts, they were 1% high and 2% for 50 bond lengths, and 1% high and 13% for 53 coordination numbers. No formation energy or thermal conductivity was compared. Those cases had ε∞ from VASP's finite field at one k-point, so the index and κ with our DFT code's ε∞ haven't been compared with measurements.", "properties": {"density": {"bar": "met", "least_change_taken_as_resolved": "12%"}, "Young's modulus": {"bar": "missed, with an error in a change of 21% (23% among films), against a bar of 11% and 64% for predicting no change", "least_change_taken_as_resolved": "26%"}, "refractive index": {"bar": "missed, with an error in a change of 4.1% among films, against a bar of 3.5% and 19% for predicting no change", "least_change_taken_as_resolved": "7%"}, "dielectric constant κ": {"bar": "missed, with an error in a change of 37% (45% among films), against a bar of 15% and 90% for predicting no change", "least_change_taken_as_resolved": "57%"}, "mean bond length": {"bar": "missed, with an error in a change of 2.7% among films, against a bar of 2% and 22% for predicting no change", "least_change_taken_as_resolved": "4%"}, "mean coordination number": {"bar": "missed, with an error in a change of 13% (15% among films), against a bar of 10% and 69% for predicting no change", "least_change_taken_as_resolved": "17%"}}}, "atoms_in_the_cell": {"Hf": 9, "In": 30, "O": 63}, "density_g_per_cm3": 7.602, "youngs_modulus_gpa": 127.405, "mean_coordination": 5.923, "mean_bond_length_angstrom": 2.15, "formation_energy_ev_per_atom": -2.3, "static_dielectric_constant": 19.382, "refractive_index": 2.139, "bulk_modulus_gpa": 128.772, "shear_modulus_gpa": 47.714, "electronic_dielectric_constant": 4.382, "hse06_gap_between_levels_at_gamma_ev": 2.821, "failures": [], "structure_from_the_learned_potential": {"cubic_cell_side_angstrom": 11.001, "positions_angstrom": {"Hf": [[2.566, 10.44, 4.771], [10.432, 0.441, 4.065], [5.714, 9.158, 5.25], [9.503, 2.064, 6.724], [1.621, 6.574, 9.83], [2.658, 6.937, 6.463], [8.688, 6.914, 5.456], [0.364, 9.285, 7.031], [5.608, 5.744, 4.108]], "In": [[3.887, 2.671, 4.339], [7.771, 8.835, 2.714], [0.93, 4.287, 4.728], [9.335, 7.179, 9.238], [10.619, 4.846, 7.432], [6.059, 6.919, 7.373], [2.584, 10.038, 10.007], [5.082, 0.024, 2.355], [6.231, 5.524, 10.285], [0.487, 7.968, 3.872], [6.79, 3.73, 7.192], [2.796, 5.486, 2.429], [7.163, 1.037, 10.151], [4.172, 8.21, 1.24], [10.555, 0.472, 9.601], [4.895, 1.016, 7.607], [1.827, 1.558, 7.2], [4.155, 2.27, 10.368], [9.31, 3.839, 10.1], [8.024, 10.146, 7.464], [9.341, 1.453, 1.338], [9.481, 6.267, 1.554], [6.815, 8.733, 10.564], [8.952, 3.749, 3.802], [7.149, 1.105, 4.729], [3.645, 4.233, 7.261], [0.94, 3.459, 1.088], [10.385, 9.187, 0.881], [1.879, 0.494, 1.754], [6.152, 3.187, 1.817]], "O": [[5.645, 5.081, 8.289], [9.493, 10.132, 2.713], [4.524, 4.25, 3.147], [4.194, 5.669, 5.668], [8.586, 1.727, 3.238], [6.787, 10.234, 9.182], [0.684, 0.064, 5.794], [9.375, 6.486, 7.31], [1.921, 5.334, 0.485], [0.804, 10.546, 0.129], [1.398, 7.864, 7.966], [3.087, 0.939, 3.453], [4.091, 0.257, 9.426], [8.502, 8.111, 0.78], [0.178, 7.531, 1.916], [8.926, 7.136, 3.433], [6.259, 10.918, 6.376], [6.74, 10.292, 3.82], [1.766, 6.326, 4.155], [8.361, 5.572, 10.744], [3.241, 2.606, 8.46], [1.849, 3.716, 2.98], [6.077, 9.361, 1.443], [1.357, 5.361, 6.512], [9.009, 0.289, 5.672], [10.554, 2.443, 4.923], [10.053, 4.296, 1.947], [1.912, 8.649, 5.589], [8.925, 0.946, 8.334], [4.539, 8.131, 6.631], [0.146, 1.485, 2.4], [3.454, 10.193, 1.192], [2.705, 8.071, 10.634], [7.26, 7.323, 9.027], [9.761, 9.269, 8.248], [4.351, 6.79, 2.695], [5.366, 7.262, 10.853], [9.891, 5.116, 5.109], [10.912, 5.259, 9.454], [6.414, 7.624, 4.103], [6.164, 2.236, 8.758], [5.148, 4.028, 0.185], [1.035, 10.102, 3.394], [10.63, 2.354, 10.722], [10.244, 8.382, 5.513], [1.182, 10.818, 8.414], [8.993, 10.914, 10.979], [2.469, 2.112, 0.562], [2.412, 3.066, 5.748], [5.656, 1.797, 3.433], [7.916, 2.842, 5.662], [7.923, 2.687, 0.327], [5.087, 2.847, 6.229], [7.435, 8.405, 6.359], [7.127, 4.615, 3.102], [3.361, 0.348, 6.356], [10.935, 7.745, 10.334], [5.636, 1.327, 0.718], [8.783, 3.699, 8.018], [6.976, 5.655, 5.822], [3.007, 5.974, 8.364], [0.162, 2.698, 7.645], [4.185, 9.549, 4.029]]}}, "structure_relaxed_by_dft": {"cubic_cell_side_angstrom": 10.979, "positions_angstrom": {"Hf": [[2.568, 10.414, 4.76], [10.399, 0.437, 4.066], [5.713, 9.138, 5.228], [9.471, 2.079, 6.728], [1.635, 6.561, 9.797], [2.648, 6.924, 6.39], [8.671, 6.909, 5.442], [0.354, 9.267, 7.022], [5.609, 5.729, 4.087]], "In": [[3.896, 2.669, 4.329], [7.76, 8.817, 2.697], [0.931, 4.246, 4.743], [9.321, 7.188, 9.214], [10.617, 4.84, 7.429], [6.016, 6.898, 7.363], [2.571, 10.027, 9.995], [5.075, 0.035, 2.333], [6.232, 5.505, 10.262], [0.445, 7.948, 3.864], [6.757, 3.73, 7.172], [2.775, 5.512, 2.454], [7.147, 1.033, 10.125], [4.172, 8.197, 1.244], [10.511, 0.447, 9.581], [4.888, 0.994, 7.594], [1.818, 1.546, 7.198], [4.148, 2.274, 10.335], [9.298, 3.826, 10.079], [8.003, 10.116, 7.441], [9.326, 1.446, 1.337], [9.479, 6.24, 1.537], [6.808, 8.722, 10.537], [8.941, 3.749, 3.794], [7.124, 1.116, 4.719], [3.599, 4.231, 7.249], [0.946, 3.458, 1.069], [10.4, 9.144, 0.89], [1.871, 0.499, 1.756], [6.15, 3.186, 1.791]], "O": [[5.619, 5.062, 8.28], [9.479, 10.112, 2.695], [4.516, 4.253, 3.132], [4.19, 5.641, 5.643], [8.586, 1.715, 3.246], [6.742, 10.213, 9.138], [0.679, 0.081, 5.777], [9.38, 6.486, 7.286], [1.931, 5.331, 0.489], [0.791, 10.535, 0.133], [1.338, 7.794, 7.913], [3.089, 0.936, 3.447], [4.065, 0.265, 9.403], [8.504, 8.091, 0.773], [0.23, 7.47, 1.904], [8.963, 7.131, 3.421], [6.232, 10.885, 6.345], [6.731, 10.275, 3.806], [1.784, 6.356, 4.24], [8.362, 5.564, 10.725], [3.197, 2.613, 8.454], [1.824, 3.747, 2.97], [6.072, 9.355, 1.432], [1.42, 5.266, 6.541], [8.981, 0.295, 5.674], [10.523, 2.447, 4.929], [10.04, 4.269, 1.926], [1.887, 8.653, 5.591], [8.88, 0.951, 8.327], [4.509, 8.11, 6.581], [0.148, 1.492, 2.413], [3.436, 10.171, 1.193], [2.718, 8.058, 10.601], [7.24, 7.307, 9.003], [9.737, 9.266, 8.258], [4.34, 6.807, 2.736], [5.39, 7.227, 10.889], [9.889, 5.121, 5.101], [10.914, 5.243, 9.45], [6.453, 7.599, 4.092], [6.139, 2.237, 8.745], [5.126, 4.025, 0.179], [1.022, 10.074, 3.388], [10.608, 2.331, 10.695], [10.18, 8.419, 5.498], [1.163, 10.777, 8.391], [8.941, 10.886, 10.958], [2.469, 2.111, 0.56], [2.401, 3.004, 5.722], [5.655, 1.808, 3.404], [7.894, 2.851, 5.648], [7.906, 2.691, 0.334], [5.07, 2.82, 6.217], [7.408, 8.378, 6.354], [7.13, 4.63, 3.072], [3.347, 0.3, 6.37], [10.935, 7.743, 10.306], [5.622, 1.319, 0.698], [8.759, 3.71, 8.0], [6.959, 5.64, 5.805], [3.038, 6.006, 8.334], [0.149, 2.685, 7.664], [4.176, 9.512, 4.009]]}}, "run_times": ["r²SCAN response to a field in our DFT code, 4 runs (102 atoms): 33 to 44 s each on one H100."]}